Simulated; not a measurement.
{"formula": "Hg5Re2O10", "space_group": "P2_1/c", "property": "band gap under pressure", "method": {"name": "r²SCAN+rVV10, from cells of slightly less and more volume with the shape and atoms relaxed, at 0 K", "program": "dft", "known_error": "In our tests of r²SCAN on nine mostly stiff crystals without moments, the gap's dE/d ln V was on average 1.0 eV from the measured one and its dE/dP 7 meV per GPa, though a soft crystal's error per GPa can be many times that."}, "notes": ["Its molecules, chains or layers are only weakly bound to one another, so the modulus, and any slope per GPa, is rough.", "The slopes leave out spin–orbit coupling, which can change them.", "The remaining notes are on the crystal's structure and ground state.", "The gap in r²SCAN+rVV10 is typically 20 to 30% too narrow, by our tests."], "caution": "Some of these results are doubtful; see the notes after them.", "values": {"gap_slope_with_pressure_meV_per_GPa": 8.6, "gap_slope_with_log_volume_eV": -0.33, "least_direct_gap_slope_with_log_volume_eV": -1.16, "hydrostatic_bulk_modulus_GPa": 37.8}, "structure": {"cell": {"a": 6.46, "b": 11.593, "c": 7.851, "beta": 98.54}, "sites": [["Hg", "2a", 0, 0, 0], ["Hg", "4e", 0.3819, 0.2198, 0.1625], ["Hg", "4e", 0.4917, 0.5874, 0.6983], ["Re", "4e", 0.1081, 0.6544, 0.0272], ["O", "4e", 0.0389, 0.5739, 0.8422], ["O", "4e", 0.1069, 0.1735, 0.3689], ["O", "4e", 0.1886, 0.7106, 0.4695], ["O", "4e", 0.3056, 0.0504, 0.0581], ["O", "4e", 0.3164, 0.5907, 0.1591]], "relaxed_in": "r²SCAN+rVV10", "starting_structure": "a calculated one from the Materials Project"}, "ground_state": {"method": "r²SCAN+rVV10", "program": "dft", "energy_above_hull_meV_per_atom": 0, "band_gap_eV": 1.79, "band_gap_with_spin_orbit_eV": 1.79, "magnetic_order": "none"}, "notes_on_the_results": {"notes": ["With 2% less and more volume (steps of 0.02 in ln V), and the shape and atoms relaxed, the pressure changes by +0.80 and −0.71 GPa, which is a bulk modulus of 37.8 GPa. Each 1% of volume changes a by 0.22%, b by 0.10% and c by 0.72%, and the angles too.", "The r²SCAN+rVV10 gap changes by +5 meV when squeezed and by −8 meV when stretched, so dE/d ln V is −0.33 eV and dE/dP is 8.6 meV per GPa.", "The least direct gap changes by +21 meV when squeezed and by −25 meV when stretched, so its dE/d ln V is −1.16 eV and its dE/dP is 30.8 meV per GPa.", "A slope of under 1 eV in the volume is within the method's error, so even its sign is unsure."]}, "run_times": {"this_property": ["r²SCAN+rVV10 relaxation in a fixed cell, 9 runs (34 atoms, 72 k-points): from 40 s (1 step) to 2.9 min (7 steps) on 16 vCPUs, summing to 12 min.", "r²SCAN+rVV10 single point with band energies, 3 runs (34 atoms): from 23 s (18 k-points, bands at 41 k-points) to 29 s (20 k-points, bands at 41 k-points) on 16 vCPUs (Intel Xeon), summing to 77 s.", "Together these used 3.5 vCPU-hours."]}}